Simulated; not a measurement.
{"material": "amorphous SiO₂/largely crystalline HfO₂ with an oxide layer of 50% Mo and 50% Ti", "family": "dipole layers between amorphous silica and largely crystalline hafnia", "design": {"dopant": "Mo", "codopant": "Ti", "share": 50}, "added_cations_1e14_per_cm2": {"Mo": 3.63, "Ti": 3.63}, "method": "Learned potentials made this structure. NEP89 quenched the two films, and PET-MAD relaxed them, and then, with every mass set to 25 u, melted the middle of the stack at 5000 K, held it at 3200 K for 4.5 ps, cooled it to 1400 K in 9 ps and then to 100 K, and relaxed it. r²SCAN at 500 eV (PAW, Γ point, dipole correction) then relaxed it for up to 12 steps, towards 0.12 eV/Å. Atoms tagged 0 stayed where the potentials put them, and those tagged 2 moved as one body. The undoped stacks' and crystalline oxides' values were calculated beforehand in the DFT code, with the same PAW files. A threshold shift is the vacuum step of a blank, which is the same stack with a layer of HfO₂, less this stack's.", "check_against_measurements": "This method missed its check: for six elements, differences between mean shifts were 0.32 V off, where 0.25 was allowed and predicting no change gives 0.44. That supports a large change's direction, and not its size. The other quantities are unchecked. No measured shift was compared for Mo. Measured with Ti alone, in other stacks: about +0.25 V for 1 nm of its oxide (Maeng et al., Applied Physics Letters 96, 082905, 2010).", "limits": "There is no silicon channel, gate metal or fixed charge, and the layer was put at the interface by hand. The potentials have no explicit long-range electrostatics. PET-MAD's energies favour large dipoles more than r²SCAN's do, so it probably exaggerates differences between layers. The slab's free faces can set its gap. The melt's height is fixed by an assumed volume for each oxide, which the added thickness mostly repeats.", "note": "This is one small glass. Its step scatters from glass to glass by 0.6 to 1.2 V, depending on the layer, so only the mean of many is a prediction. A state's shares are as the DFT code divides it among the atoms, and another division would give other shares.", "zero_of_the_shifts": "The blank only adds HfO₂ to HfO₂, which should shift nothing, yet its vacuum step lies 0.26 ± 0.05 V from that of the stack with no layer, for an unknown cause. So the zero of these shifts is unsure by about that much, and those from the blank were mostly more negative than the measured ones.", "threshold_shift_of_all_cells_V": {"mean": -0.268, "standard_error": 0.067, "cells": 127, "mean_from_the_stack_with_no_layer": -0.002}, "r2SCAN": {"vacuum_step_hafnia_less_silica_eV": -0.811, "slab_gap_eV": 2.036, "highest_filled_state_shares": {"Si": 0.0, "O": 0.95, "Hf": 0.05, "Mo": 0.0, "Ti": 0.0}, "lowest_empty_state_shares": {"Si": 0.0, "O": 0.38, "Hf": 0.02, "Mo": 0.58, "Ti": 0.02}, "threshold_shift_V": -0.607, "largest_force_left_eV_per_angstrom": 0.1, "dopants": {"Mo": {"effective_coordination_number": 4.08, "oxygen_bond_angstrom": 1.791, "share_of_its_oxygens_on_Si": 0.19, "share_of_its_oxygens_on_Hf": 0.44}, "Ti": {"effective_coordination_number": 5.51, "oxygen_bond_angstrom": 1.94, "share_of_its_oxygens_on_Si": 0.22, "share_of_its_oxygens_on_Hf": 0.7}}, "Si_O_Si_bridges": 44, "oxygens_on_one_Si": 8, "O_O_bonds": 0}, "structure_from_the_learned_potentials": {"cell_angstrom": [10.5, 10.5, 30.0], "elements": "Si O O Si Si Si Si O O Si Si O Si O O O O O O Si O O Si O O O O Si O Si O Si O O O O O O Si O O O Si O Si O Si Si O Si O Si Si O O Si O O O O O O O Si O Si O O O O O O O O O Hf Hf Hf O O O Hf O Hf O Hf O Hf Hf Hf O O O Hf O O Hf Hf O O Hf Hf O O O Hf O O Hf O O Hf O O O O O Hf Hf O O Hf O O Hf O O Hf Hf O O O O O O O O O O O Hf O O O O Mo O O O O O O O O Ti O Ti O O Mo O Mo O O O O O Ti O O Mo Ti", "tags": "0001100000110101011101100110010111110111010011111000110111100100101010101212122222122221221121121121212111221112112121221122122221112112112111221111111111111111111111111111", "positions_angstrom": [[0.76, 0.581, 5.956], [4.452, 4.374, 8.121], [8.65, 3.185, 6.845], [3.635, 3.282, 12.191], [10.155, 5.192, 10.288], [4.683, 7.5, 6.655], [5.706, 1.906, 6.048], [0.191, 9.733, 6.662], [2.17, 0.05, 5.303], [8.631, 1.666, 6.256], [6.228, 7.007, 10.674], [4.674, 6.882, 10.328], [9.533, 9.768, 7.805], [0.216, 5.248, 13.76], [4.379, 6.017, 6.042], [0.713, 4.39, 11.248], [1.183, 1.844, 6.881], [1.628, 0.31, 10.517], [8.924, 5.569, 11.241], [9.28, 0.446, 13.234], [5.341, 3.475, 5.783], [5.625, 10.029, 9.335], [7.723, 4.794, 11.922], [3.704, 10.429, 7.558], [3.813, 7.754, 8.011], [4.068, 10.011, 11.48], [0.227, 6.662, 9.928], [9.352, 4.511, 7.448], [2.787, 3.875, 6.145], [1.337, 5.104, 12.595], [4.206, 8.718, 5.665], [9.481, 4.47, 14.458], [10.058, 9.952, 9.304], [5.085, 2.912, 12.821], [1.876, 3.328, 19.089], [9.869, 3.387, 18.961], [7.197, 1.58, 5.505], [6.373, 8.489, 11.348], [3.265, 4.275, 9.24], [6.498, 5.841, 11.772], [8.646, 0.603, 7.498], [3.818, 3.906, 10.7], [1.56, 3.396, 7.092], [2.054, 3.38, 8.637], [3.394, 7.156, 9.417], [2.675, 4.298, 13.036], [1.127, 7.541, 10.964], [3.084, 0.73, 10.991], [2.36, 8.16, 10.121], [7.62, 7.162, 7.804], [9.89, 1.242, 5.262], [4.726, 0.668, 8.588], [5.616, 9.863, 10.958], [8.691, 2.669, 16.786], [8.622, 8.436, 7.801], [0.17, 10.197, 10.754], [7.136, 6.856, 9.336], [3.877, 1.41, 9.732], [2.87, 1.857, 12.113], [9.582, 4.357, 9.044], [0.354, 4.46, 6.813], [0.292, 8.784, 11.538], [4.675, 0.869, 5.328], [4.265, 4.461, 6.497], [9.751, 0.634, 11.7], [3.661, 10.243, 5.933], [2.622, 5.756, 9.28], [8.454, 5.859, 7.22], [1.688, 6.632, 12.18], [5.608, 1.663, 7.665], [7.36, 3.349, 11.286], [6.298, 7.531, 6.917], [7.442, 8.658, 20.876], [6.503, 1.59, 24.735], [7.538, 1.588, 20.671], [5.065, 1.589, 23.21], [5.984, 1.669, 19.312], [10.32, 5.084, 23.205], [6.177, 10.338, 22.923], [8.948, 5.083, 24.674], [3.651, 6.844, 22.73], [10.315, 1.588, 23.207], [7.401, 5.027, 20.959], [5.062, 8.59, 23.215], [3.649, 10.342, 22.727], [7.65, 10.337, 24.307], [8.909, 3.329, 22.722], [3.261, 6.881, 20.573], [7.653, 6.836, 24.308], [7.654, 3.334, 24.305], [4.833, 8.562, 21.154], [1.486, 6.969, 19.295], [3.692, 8.594, 24.687], [0.752, 5.03, 19.385], [10.021, 5.068, 21.054], [8.903, 6.839, 22.723], [3.414, 10.262, 20.614], [8.622, 10.315, 20.603], [1.251, 8.589, 24.735], [2.226, 5.093, 20.819], [2.4, 6.839, 24.312], [8.653, 3.35, 20.662], [6.186, 3.337, 22.914], [10.077, 1.714, 21.038], [5.994, 4.104, 14.914], [3.341, 3.316, 20.621], [0.937, 3.336, 22.914], [6.509, 5.085, 24.735], [0.84, 1.525, 19.374], [10.202, 7.526, 15.157], [9.968, 8.427, 20.916], [2.402, 3.336, 24.309], [5.672, 8.658, 17.487], [10.059, 10.355, 19.273], [0.929, 6.838, 22.921], [4.76, 3.28, 19.161], [0.927, 10.34, 22.921], [8.363, 6.775, 20.622], [2.398, 10.34, 24.311], [8.944, 8.589, 24.678], [8.718, 0.144, 16.17], [4.113, 7.397, 17.374], [3.693, 1.589, 24.684], [3.658, 3.335, 22.726], [5.893, 5.017, 19.411], [6.178, 6.84, 22.924], [1.256, 5.086, 24.735], [10.314, 8.589, 23.207], [5.069, 5.086, 23.211], [6.557, 9.447, 14.89], [7.355, 3.505, 18.974], [6.043, 1.384, 17.293], [8.9, 10.339, 22.721], [4.722, 5.164, 21.069], [3.803, 8.285, 19.099], [6.504, 8.588, 24.738], [2.286, 1.534, 20.815], [7.371, 6.81, 14.225], [1.251, 1.592, 24.736], [4.782, 1.654, 21.109], [6.854, 10.203, 16.948], [4.154, 5.86, 18.592], [3.697, 5.088, 24.68], [8.943, 1.583, 24.68], [10.438, 0.696, 14.339], [6.599, 5.513, 15.556], [2.393, 7.585, 16.314], [2.134, 8.634, 21.047], [7.344, 10.133, 18.915], [0.616, 1.436, 17.144], [8.211, 4.394, 13.428], [10.185, 3.092, 14.848], [6.429, 0.616, 11.56], [8.041, 1.46, 13.553], [5.938, 8.763, 19.577], [4.936, 10.448, 19.328], [6.702, 2.122, 12.448], [6.572, 6.956, 19.421], [6.784, 5.172, 17.351], [9.85, 1.563, 15.963], [0.544, 5.493, 17.178], [0.639, 7.199, 16.587], [0.066, 8.356, 17.759], [8.847, 9.375, 13.458], [1.959, 10.27, 19.106], [5.158, 6.528, 15.749], [8.116, 8.179, 16.499], [0.846, 8.792, 19.629], [8.698, 5.093, 15.788], [9.072, 5.85, 18.829], [7.979, 8.41, 14.791], [8.611, 4.376, 17.743]]}, "structure_after_r2SCAN": {"cell_angstrom": [10.5, 10.5, 30.0], "elements": "Si O O Si Si Si Si O O Si Si O Si O O O O O O Si O O Si O O O O Si O Si O Si O O O O O O Si O O O Si O Si O Si Si O Si O Si Si O O Si O O O O O O O Si O Si O O O O O O O O O Hf Hf Hf O O O Hf O Hf O Hf O Hf Hf Hf O O O Hf O O Hf Hf O O Hf Hf O O O Hf O O Hf O O Hf O O O O O Hf Hf O O Hf O O Hf O O Hf Hf O O O O O O O O O O O Hf O O O O Mo O O O O O O O O Ti O Ti O O Mo O Mo O O O O O Ti O O Mo Ti", "tags": "0001100000110101011101100110010111110111010011111000110111100100101010101212122222122221221121121121212111221112112121221122122221112112112111221111111111111111111111111111", "positions_angstrom": [[0.76, 0.581, 5.956], [4.452, 4.374, 8.121], [8.65, 3.185, 6.845], [3.594, 3.338, 12.225], [10.111, 5.208, 10.302], [4.683, 7.5, 6.655], [5.706, 1.906, 6.048], [0.191, 9.733, 6.662], [2.17, 0.05, 5.303], [8.631, 1.666, 6.256], [6.221, 7.087, 10.677], [4.662, 6.975, 10.347], [9.533, 9.768, 7.805], [0.163, 5.41, 13.839], [4.379, 6.017, 6.042], [0.609, 4.416, 11.33], [1.183, 1.844, 6.881], [1.615, 0.312, 10.589], [8.869, 5.649, 11.207], [9.265, 0.601, 13.335], [5.341, 3.475, 5.783], [5.638, 10.057, 9.34], [7.688, 4.91, 11.962], [3.704, 10.429, 7.558], [3.813, 7.754, 8.011], [4.084, 10.046, 11.488], [0.224, 6.651, 9.908], [9.352, 4.511, 7.448], [2.787, 3.875, 6.145], [1.257, 5.161, 12.653], [4.206, 8.718, 5.665], [9.371, 4.715, 14.566], [10.048, 10.007, 9.314], [5.051, 3.027, 12.874], [1.596, 3.69, 19.26], [9.601, 3.713, 19.13], [7.197, 1.58, 5.505], [6.41, 8.565, 11.345], [3.262, 4.284, 9.242], [6.464, 5.945, 11.799], [8.646, 0.603, 7.498], [3.787, 3.927, 10.716], [1.56, 3.396, 7.092], [2.054, 3.38, 8.637], [3.382, 7.183, 9.425], [2.597, 4.331, 13.059], [1.093, 7.557, 10.947], [3.081, 0.753, 11.008], [2.326, 8.18, 10.106], [7.62, 7.162, 7.804], [9.89, 1.242, 5.262], [4.726, 0.668, 8.588], [5.633, 9.929, 10.968], [8.519, 2.945, 16.934], [8.622, 8.436, 7.801], [0.137, 10.227, 10.792], [7.115, 6.885, 9.334], [3.854, 1.412, 9.72], [2.887, 1.885, 12.131], [9.582, 4.357, 9.044], [0.354, 4.46, 6.813], [0.229, 8.782, 11.52], [4.675, 0.869, 5.328], [4.265, 4.461, 6.497], [9.778, 0.673, 11.794], [3.661, 10.243, 5.933], [2.635, 5.769, 9.284], [8.454, 5.859, 7.22], [1.66, 6.655, 12.164], [5.608, 1.663, 7.665], [7.34, 3.452, 11.342], [6.298, 7.531, 6.917], [7.111, 8.984, 21.07], [6.153, 1.95, 24.898], [7.228, 1.908, 20.794], [4.714, 1.948, 23.372], [5.697, 2.002, 19.431], [9.97, 5.444, 23.368], [5.827, 10.697, 23.085], [8.597, 5.443, 24.836], [3.301, 7.204, 22.893], [9.965, 1.948, 23.369], [7.093, 5.363, 21.092], [4.712, 8.95, 23.378], [3.299, 10.702, 22.89], [7.3, 10.697, 24.47], [8.559, 3.688, 22.885], [2.964, 7.241, 20.743], [7.303, 7.196, 24.47], [7.303, 3.693, 24.468], [4.505, 8.911, 21.311], [1.205, 7.327, 19.479], [3.341, 8.954, 24.85], [0.462, 5.39, 19.558], [9.702, 5.429, 21.212], [8.553, 7.198, 22.886], [3.126, 10.646, 20.783], [8.311, 10.631, 20.763], [0.901, 8.949, 24.897], [1.924, 5.453, 20.99], [2.05, 7.198, 24.475], [8.35, 3.684, 20.812], [5.836, 3.697, 23.077], [9.754, 2.072, 21.204], [5.863, 4.448, 14.942], [3.045, 3.677, 20.776], [0.586, 3.696, 23.077], [6.158, 5.444, 24.898], [0.544, 1.889, 19.548], [9.975, 7.808, 15.295], [9.647, 8.769, 21.062], [2.052, 3.696, 24.471], [5.403, 9.01, 17.596], [9.787, 10.709, 19.461], [0.579, 7.198, 23.084], [4.481, 3.609, 19.319], [0.577, 10.699, 23.084], [8.057, 7.106, 20.772], [2.048, 10.699, 24.474], [8.593, 8.948, 24.841], [8.544, 0.414, 16.321], [3.888, 7.71, 17.475], [3.343, 1.949, 24.846], [3.308, 3.695, 22.889], [5.61, 5.351, 19.524], [5.828, 7.199, 23.087], [0.906, 5.446, 24.897], [9.964, 8.949, 23.37], [4.719, 5.446, 23.374], [6.472, 9.732, 15.0], [7.08, 3.824, 19.104], [5.851, 1.655, 17.443], [8.549, 10.699, 22.883], [4.419, 5.538, 21.187], [3.562, 8.552, 19.225], [6.153, 8.947, 24.9], [1.967, 1.902, 20.994], [7.218, 7.085, 14.325], [0.9, 1.952, 24.899], [4.456, 1.992, 21.255], [6.668, 10.476, 17.087], [3.923, 6.138, 18.617], [3.346, 5.447, 24.842], [8.593, 1.943, 24.843], [10.338, 0.928, 14.503], [6.414, 5.85, 15.65], [2.161, 7.946, 16.432], [1.84, 9.009, 21.202], [7.1, 10.38, 19.059], [0.429, 1.751, 17.32], [8.164, 4.607, 13.477], [10.04, 3.329, 14.995], [6.416, 0.712, 11.552], [8.014, 1.635, 13.566], [5.641, 9.085, 19.73], [4.669, 10.77, 19.5], [6.655, 2.219, 12.466], [6.306, 7.291, 19.529], [6.588, 5.468, 17.441], [9.684, 1.829, 16.112], [0.342, 5.867, 17.355], [0.422, 7.553, 16.746], [-0.162, 8.72, 17.899], [8.775, 9.564, 13.607], [1.694, 10.625, 19.272], [4.955, 6.828, 15.839], [7.886, 8.408, 16.682], [0.564, 9.156, 19.796], [8.548, 5.346, 15.867], [8.802, 6.143, 18.954], [7.867, 8.653, 14.963], [8.363, 4.66, 17.863]]}, "run_times": ["melt and quench of 2 cells with the learned potential PET-MAD, 64 runs (172 atoms): 2,129 to 6,232 s each on 4 vCPUs (AMD EPYC, Intel Xeon).", "r²SCAN relaxation, 128 runs (172 atoms): 163 to 1,168 s each on 16 vCPUs (AMD EPYC, Intel Xeon).", "HSE06 single point, 4 runs (172 atoms): 788 to 1,011 s each on 16 vCPUs (AMD EPYC)."]}